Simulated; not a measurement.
{"formula": "Fe2PtI8", "space_group": "C2/m", "property": "Mössbauer parameters", "of": {"nucleus": "57Fe"}, "method": {"name": "r²SCAN+rVV10", "program": "dft", "known_error": ""}, "notes": ["The parameters are for atoms at rest. Velocities are for the γ ray of 14.41 keV. They are calculated without the U, on the structure and in the magnetic order that r²SCAN+U+rVV10 gave. The splitting has the sign of eQVzz, for the excited level's tabulated quadrupole moment Q of +160 mb (Stone, IAEA, INDC(NDS)-0833, 2021).", "The isomer shift is against α-iron, at room temperature, from the density at the nucleus by a straight line that is fitted to the measured shifts of 37 sites. A negative field opposes the moment. The field isn't given as a value for a crystal with a gap, or with O, S, F, Cl or Br, since in high-spin iron(III) salts the functional gives only about 55% of the measured one, and in high-spin iron(II) salts the orbital and dipolar parts, which are left out, can cancel most of it.", "Spin–orbit coupling is left out, which can move the gradients at and beside Pt and I. In our tests it moved some heavy elements' by next to nothing, and Bi's in Bi₂Se₃ by over half.", "The gradients are those of the magnetic state, whose order, uneven filling of the orbitals or slight distortion can give a site a gradient or an asymmetry that the structure's symmetry forbids.", "Where the asymmetry is near 1, the signs and Vzz's axis say little.", "The remaining notes are on the crystal's structure and ground state.", "In our tests on five chlorides and bromides, the gap in r²SCAN with a U was up to 1.5 eV too narrow.", "With spin–orbit coupling a gap in r²SCAN+U+rVV10 is usually too narrow, so it needn't be nearer the real one than the gap without.", "r²SCAN+U+rVV10 can choose the wrong magnetic order, or give one to a crystal that really has none."], "caution": "The crystal's structure or ground state is in some doubt; see the notes after the results.", "values": {"sites": {"Fe": {"isomer_shift_mm_per_s": 0.31, "quadrupole_splitting_mm_per_s": 1.07, "Vzz_1e21_V_per_m2": 5.67, "asymmetry": 0.94, "Vzz_axis": "along b", "contact_hyperfine_field_T": null, "spin_moment_in_atomic_sphere_μB": 3.66}}}, "structure": {"cell": {"a": 13.611, "b": 8.29, "c": 7.567, "beta": 95}, "sites": [["Fe", "4i", 0.2062, 0, 0.3376], ["Pt", "2a", 0, 0, 0], ["I", "4i", 0.1575, 0, 0.6503], ["I", "4i", 0.3879, 0, 0.3175], ["I", "8j", 0.1163, 0.2274, 0.1431]], "relaxed_in": "r²SCAN+U+rVV10 (U = 2.5 eV on Fe)", "starting_structure": "a calculated one, made by putting other elements into a structure from the Materials Project or the Crystallography Open Database and relaxing it with the learned potential PET-OMat"}, "ground_state": {"method": "r²SCAN+U+rVV10", "program": "dft", "energy_above_hull_meV_per_atom": 131, "magnetic_order": "antiferromagnetic"}, "notes_on_the_results": {"notes": ["At Fe the calculation gives a contact hyperfine field of −9.5 T.", "By Löwdin's projections, Fe's d orbitals hold 6.27 electrons, and dxy + dx²−y² − (dxz + dyz)/2 − dz² is +0.13, with z along the axis of Vzz. These counts move charge from anions to cations, so they compare only between sites with like neighbours, and to about 0.03 electron. A positive imbalance makes Vzz more positive, but uneven p orbitals, which aren't counted, often outweigh it.", "The remaining notes are on the crystal's structure and ground state.", "The crystal's relaxation moved far from the starting structure.", "The ground state's band edges weren't searched for again with spin–orbit coupling, so its gap with that may be too wide."]}, "run_times": {"this_property": ["r²SCAN+rVV10 single point, 2 runs (22 atoms, spin-polarised): 13 s (48 k-points) and 14 s (16 k-points) on 16 vCPUs.", "r²SCAN+rVV10 single point with electric field gradients (22 atoms, 48 k-points, spin-polarised): 35 s on 16 vCPUs (AMD EPYC).", "r²SCAN+rVV10 single point (22 atoms, 48 k-points, spin-polarised): 66 s on 16 vCPUs (AMD EPYC).", "Together these used 34 vCPU-minutes."]}}